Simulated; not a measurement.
{"formula": "Zr2Co3Ru", "space_group": "P6_3/mmc", "property": "Mössbauer parameters", "of": {"nucleus": "99Ru"}, "method": {"name": "r²SCAN", "program": "dft", "known_error": "In our tests its isomer shifts missed 11 measured ones by 0.06 mm/s on average, of a range of 1.9."}, "notes": ["The parameters are for atoms at rest. Velocities are for the γ ray of 89.4 keV. The coupling is eQVzz, for the excited level's tabulated quadrupole moment Q of +231 mb (Stone, IAEA, INDC(NDS)-0833, 2021).", "The hyperfine field rests on the calculated magnetic order, leaves out its orbital and dipolar parts, which can be as large, and isn't given as a value. In our tests on two oxides, with parallel spins, it was 0.9 and 2.9 times the measured one.", "The isomer shift is against Ru metal, from the density at the nucleus by a straight line that is fitted to the measured shifts of 11 sites. Four of those are complex ions, which we calculated in salts of our own choice. We haven't compared this nucleus's calculated couplings with measured ones.", "The gradients are those of the magnetic state, whose order, uneven filling of the orbitals or slight distortion can give a site a gradient or an asymmetry that the structure's symmetry forbids.", "A range runs over a site's atoms, which the magnetic state makes differ.", "The remaining notes are on the crystal's structure and ground state.", "r²SCAN puts the magnetic metals Cr, Fe and Co too low in energy beside many of their compounds, so one that has been made can seem unstable, most of all where that element is among its competing phases.", "r²SCAN can give a metal moments that are too large, or that the real one lacks, and can choose the wrong order."], "caution": "The crystal's structure or ground state is in some doubt; see the notes after the results.", "values": {"sites": {"Ru": {"isomer_shift_mm_per_s": {"from": 0.12, "to": 0.15}, "quadrupole_coupling_mm_per_s": {"from": -0.48, "to": -0.3}, "Vzz_1e21_V_per_m2": {"from": -6.13, "to": -3.86}, "asymmetry": 0, "Vzz_axis": "along c", "contact_hyperfine_field_T": null}}}, "structure": {"cell": {"a": 4.847, "c": 8.613}, "sites": [["Zr", "4f", "1/3", "2/3", 0.0718], ["Co", "6h", 0.8297, 0.6594, 0.25], ["Ru", "2a", 0, 0, 0]], "relaxed_in": "r²SCAN", "starting_structure": "a calculated one from the Alexandria database"}, "ground_state": {"method": "r²SCAN", "program": "dft", "energy_above_hull_meV_per_atom": 112, "magnetic_order": "antiferromagnetic", "kind_of_order_is_decided_in_this_method": false}, "notes_on_the_results": {"notes": ["At Ru the calculation gives a contact hyperfine field of size 0.0 to 22.8 T.", "By Löwdin's projections, Ru's d orbitals hold 7.49 electrons, and dxy + dx²−y² − (dxz + dyz)/2 − dz² is +0.11, with z along the axis of Vzz. These counts move charge from anions to cations, so they compare only between sites with like neighbours, and to about 0.03 electron. A positive imbalance makes Vzz more positive, but uneven p orbitals, which aren't counted, often outweigh it.", "The remaining notes are on the crystal's structure and ground state.", "Another structure of this formula, one built by analogy with a form of Zr₂FeCo₃, in space group R-3m, lies 13 meV per atom below the crystal.", "The magnetic order is undecided, since the lowest states are too close to rank with confidence.", "In its magnetic order, a distortion shifts atoms by up to 0.02 Å, which is averaged out in the structure that is given."]}, "run_times": {"this_property": ["r²SCAN single point with electric field gradients, 2 runs (24 atoms, spin-polarised): 48 s (300 k-points) and 89 s (676 k-points) on 16 vCPUs (AMD EPYC).", "r²SCAN single point (24 atoms, 300 k-points, spin-polarised): 53 s on 16 vCPUs (AMD EPYC).", "Together these used 51 vCPU-minutes."]}}